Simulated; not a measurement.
{"formula": "Tl2AgUSe4", "space_group": "P2/m", "property": "electric field gradients and quadrupole couplings", "method": {"name": "r²SCAN+rVV10", "program": "dft", "known_error": "In our tests on 74 crystals, none a known magnet or with a U, 83 quadrupole couplings lay typically 10% from the measured ones, but small ones can be far off, and in four salts with nearly degenerate d orbitals Fe's Mössbauer splittings were mostly 1.6 to 3 times too large."}, "notes": ["The gradients are for atoms at rest. Vzz is the tensor's principal value of largest size. A site's number counts its element's sites in the structure's order.", "Spin–orbit coupling is left out, which can move the gradients at and beside Tl and U. In our tests it moved some heavy elements' by next to nothing, and Bi's in Bi₂Se₃ by over half.", "We haven't compared a gradient at Tl1 and Tl2 with measurement, so the known error doesn't cover it.", "The gradients are those of the magnetic state, whose order, uneven filling of the orbitals or slight distortion can give a site a gradient or an asymmetry that the structure's symmetry forbids. Where it makes a site's atoms differ, the largest is given.", "The remaining notes are on the crystal's structure and ground state.", "A partly filled 5f shell has several states in r²SCAN, and a calculation can end in one that is up to 0.1 eV per atom above the lowest, with another gap and another ranking of the magnetic orders.", "The ground state's moments on uranium are the spins alone, without the orbital moments that spin–orbit coupling brings. The real moments on uranium, and their order, may be quite different, or they may vanish.", "r²SCAN puts the filled 5f levels of uranium too high and the empty ones too low, so the real gap may be much wider than r²SCAN's.", "The ground state's two gaps alone don't show whether spin–orbit coupling has inverted the bands.", "r²SCAN+rVV10 can choose the wrong magnetic order, or give one to a crystal that really has none."], "caution": "Some of these results are doubtful; see the notes after them.", "structure": {"cell": {"a": 6.678, "b": 4.201, "c": 8.058, "beta": 107.36}, "sites": [["Tl", "1a", 0, 0, 0], ["Tl", "1e", 0.5, 0.5, 0], ["Ag", "1f", 0, 0.5, 0.5], ["U", "1g", 0.5, 0, 0.5], ["Se", "2m", 0.2524, 0, 0.7094], ["Se", "2n", 0.2702, 0.5, 0.2939]], "relaxed_in": "r²SCAN+rVV10", "starting_structure": "a calculated one from the Alexandria database"}, "values": {"sites": {"Tl1": {"Vzz_1e21_V_per_m2": -8.48, "asymmetry": 0.15}, "Tl2": {"Vzz_1e21_V_per_m2": -5.87, "asymmetry": 0.45}, "Ag": {"Vzz_1e21_V_per_m2": 1.3, "asymmetry": 0.68, "Vzz_axis": "at 32° to its shortest bond (to Se)"}, "U": {"Vzz_1e21_V_per_m2": null}, "Se1": {"Vzz_1e21_V_per_m2": -7.3, "asymmetry": 0.57}, "Se2": {"Vzz_1e21_V_per_m2": 5.64, "asymmetry": 0.11}}}, "ground_state": {"method": "r²SCAN+rVV10", "program": "dft", "energy_above_hull_meV_per_atom": 45, "magnetic_order": "antiferromagnetic"}, "notes_on_the_results": {"notes": ["In 10²¹ V/m², Vzz comes out as −24.4 (asymmetry 0.94) at U. That isn't given as a value, since the f shell may be partly filled, and this calculation can't be relied on for which of its orbitals are filled.", "By Löwdin's projections, Ag's d orbitals hold 9.87 electrons, and dxy + dx²−y² − (dxz + dyz)/2 − dz² is +0.02, with z along the axis of Vzz. These counts move charge from anions to cations, so they compare only between sites with like neighbours, and to about 0.03 electron. A positive imbalance makes Vzz more positive, but uneven p orbitals, which aren't counted, often outweigh it.", "Where the asymmetry is near 1, Vzz's sign and axis say little."]}, "run_times": {"this_property": ["r²SCAN+rVV10 single point with electric field gradients (16 atoms, 192 k-points, spin-polarised): 2.3 min on 16 vCPUs (Intel Xeon).", "r²SCAN+rVV10 single point (16 atoms, 192 k-points, spin-polarised): 2.6 min on 16 vCPUs (Intel Xeon).", "Together these used 79 vCPU-minutes."]}}